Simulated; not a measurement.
{"formula": "PaN", "space_group": "Fm-3m", "property": "surface energy and work function", "of": {"face": "(1 1 1)", "terminations": ["Pa, with N at 1.43 Å beneath it as cut", "N, with Pa at 1.43 Å beneath it as cut"]}, "method": {"name": "r²SCAN on a slab", "program": "dft", "known_error": "In our r²SCAN tests, work functions were 0.2 eV too low on average and up to 0.7 (37 faces of 16 crystals), and five elements' mean surface energies within 21% of measurement; compounds' are untested."}, "notes": ["The slab has no spin, so any moment that Pa would take up at the face is left out.", "The surface stress is rough: in our test on one face of a metal, it went from 0.8 to 1.9 N/m with the mesh and the thickness.", "The cut breaks 28.3 Pa–N (2.47 Å) and 28.3 Pa–Pa (3.50 Å) bonds per nm², for the two new faces together.", "The slab's two sides differ, so its energy and stress are their means, and any pair of numbers is in the order of the terminations.", "The slab is bare and stoichiometric. A learned potential (PET-OMat) chose its cut and starting positions, from which r²SCAN relaxed it, with its middle held. A reconstruction may have been missed, and no other thickness was tried.", "The values leave out spin–orbit coupling.", "The remaining notes are on the crystal's structure and ground state.", "Few compounds of Pa have been made, so a missing competing phase is likelier than usual.", "DFT can miss strong correlation in the 5f bands of protactinium, so the real states at the Fermi level may be quite different."], "caution": "Some of these results are doubtful; see the notes after them.", "values": {"mean_surface_energy_J_per_m2": 2.23, "work_function_eV": [3.14, 4.44], "mean_tensile_surface_stress_averaged_over_directions_N_per_m": -0.7, "outer_atoms_move_out_from_slab_middle_A": [{"Pa": -0.06}, {"N": -0.49}]}, "structure": {"cell": {"a": 4.945}, "sites": [["Pa", "4a", 0, 0, 0], ["N", "4b", 0.5, 0.5, 0.5]], "relaxed_in": "r²SCAN", "starting_structure": "a calculated one from the Materials Project", "slab": {"atoms": 10, "thickness_A": 14.3, "surface_cell": {"a": 3.5, "b": 3.5, "gamma": 120.0}}}, "ground_state": {"method": "r²SCAN", "program": "dft", "energy_above_hull_meV_per_atom": 0, "magnetic_order": "none"}, "notes_on_the_results": {"notes": ["Those differ slightly, which adds to the error of any difference between the runs, and can by itself fail a check.", "Another cut of this face gives 2.24 J/m²."]}, "run_times": {"this_property": ["The learned potential PET-OMat, first guess at the structure, which DFT may not use (2 atoms): 9 s on 4 vCPUs (AMD EPYC).", "The learned potential PET-OMat, screening and relaxations of candidate slabs, 3 runs (at most 112 atoms): from 18 s (1 face) to 33 s (7 faces) on 16 vCPUs (Intel Xeon), summing to 73 s.", "r²SCAN relaxation in a fixed cell, 2 runs (121 k-points, cell with vacuum): 34 s (10 atoms, 4 steps) and 41 s (12 atoms, 5 steps) on 16 vCPUs (AMD EPYC).", "r²SCAN single point, 4 runs: from 21 s (2 atoms, 5,888 k-points) to 64 s (10 atoms, 256 k-points, cell with vacuum) on 4 vCPUs (AMD EPYC), summing to 2.7 min.", "r²SCAN relaxation in a fixed cell, 3 runs (cell with vacuum, 5 steps): from 21 s (18 atoms, 88 k-points) to 1.8 min (36 atoms, 48 k-points) on 16 vCPUs (AMD EPYC), summing to 2.6 min.", "r²SCAN single point, 3 runs (cell with vacuum): from 19 s (18 atoms, 176 k-points) to 72 s (36 atoms, 88 k-points) on 16 vCPUs (AMD EPYC), summing to 1.9 min.", "r²SCAN single point, 3 runs: from 37 s (2 atoms, 6,688 k-points) to 62 s (4 atoms, 3,344 k-points) on 4 vCPUs (AMD EPYC), summing to 2.5 min.", "Together these used 2.2 vCPU-hours.", "These runs were for 5 cuts of its faces together."]}}